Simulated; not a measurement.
{"formula": "Cu2CdSiS4", "space_group": "Pmn2_1", "property": "relaxed structure and ground state", "method": {"name": "r²SCAN+rVV10", "program": "dft", "in_general": "The crystal is relaxed with density functional theory in a plane-wave PAW code, using r²SCAN+rVV10, with spin. That is r²SCAN, a meta-GGA functional, with the nonlocal rVV10 term for dispersion forces. DFT starts from a learned potential's guess (PET-MAD or PET-OMat) where that lies near the starting structure, and from the starting structure too where the guess goes far. A few collinear magnetic orders are tried wherever a moment survives, and the relaxation keeps the starting symmetry unless such an order lowers it. All this is at 0 K, for perfectly ordered crystals, without zero-point energy, spin–orbit coupling or a Hubbard U."}, "structure": {"cell": {"a": 7.581, "b": 6.406, "c": 6.219}, "sites": [["Cu", "4b", 0.2483, 0.1756, 0], ["Cd", "2a", 0, 0.3464, 0.4969], ["Si", "2a", 0, 0.681, 0.993], ["S", "2a", 0, 0.3579, 0.9037], ["S", "2a", 0, 0.7091, 0.3361], ["S", "4b", 0.2242, 0.8411, 0.8645]], "relaxed_in": "r²SCAN+rVV10", "starting_structure": "a calculated one from the Materials Project", "before_relaxation": {"space_group": "Pmn2_1", "cell": {"a": 7.661, "b": 6.495, "c": 6.284}, "sites": [["Cu", "4b", 0.2482, 0.1756, 0], ["Cd", "2a", 0, 0.349, 0.497], ["Si", "2a", 0, 0.6812, 0.993], ["S", "2a", 0, 0.3594, 0.9047], ["S", "2a", 0, 0.7099, 0.3356], ["S", "4b", 0.2239, 0.8411, 0.8655]]}}, "values": {"volume_Å3_per_atom": 18.88, "density_g_per_cm3": 4.35, "formation_energy_eV_per_atom": -0.64, "cohesive_energy_eV_per_atom": 3.98, "band_gap_eV": 1.45, "least_direct_gap_eV": 1.45, "magnetic_order": "none"}, "notes_on_the_results": {"notes": ["Relaxed Cu₂CdSiS₄: space group Pmn2_1, 16 atoms in the primitive cell, 18.88 Å³ per atom, 4.35 g/cm³", "Neighbours: Cu has 4 S at 2.28 to 2.31 Å [CuS₄ tetrahedron, angles 102 to 114°]. Cd has 4 S (2 at 2.53 and 2 at 2.55 Å) [CdS₄ tetrahedron]. Si has 4 S at 2.14 Å [SiS₄ tetrahedron, angles 105 to 111°]. S1 has 1 Si at 2.14 Å, 2 Cu at 2.30 Å and 1 Cd at 2.53 Å. S2 has 1 Si at 2.14 Å, 2 Cu at 2.29 Å and 1 Cd at 2.53 Å. S3 has 1 Si at 2.14 Å, 2 Cu at 2.28 and 2.31 Å and 1 Cd at 2.55 Å. The shortest Cu–Cd distance is 3.61 Å, Cu–Si 3.69 Å, Cd–Si 3.76 Å and Cu–Cu 3.77 Å.", "Formation energy: −0.640 eV per atom, from fcc Cu (space group Fm-3m), hcp Cd (space group P6_3/mmc), Si (space group Fd-3m) and orthorhombic S₈ (space group Fddd).", "Magnetism: no moments survive from a start with parallel spins.", "Band gap (r²SCAN+rVV10): 1.45 eV, direct, at Γ."]}, "run_times": {"this_calculation": ["r²SCAN+rVV10 single point (16 atoms, 36 k-points, spin-polarised): 38 s on 4 vCPUs (AMD EPYC).", "r²SCAN+rVV10 single point (16 atoms, 150 k-points): 8 s on 16 vCPUs (AMD EPYC).", "r²SCAN+rVV10 relaxation (16 atoms, 36 k-points, 6 steps): 11 s on 16 vCPUs (AMD EPYC).", "r²SCAN+rVV10 single point with band energies (16 atoms, 36 k-points, bands at 72 k-points): 20 s on 16 vCPUs (AMD EPYC).", "r²SCAN+rVV10 single point with band energies (16 atoms, 36 k-points, bands at 4 k-points): 14 s on 4 vCPUs (Intel Xeon 6975P-C).", "Together these used 14 vCPU-minutes."]}}